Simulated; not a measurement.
{"formula": "MnHC2O3", "space_group": "P2_1/c", "property": "Bader charges", "method": {"name": "r²SCAN, with Bader's analysis of the density", "program": "our DFT code", "known_error": "In our tests on over 100 crystals, our DFT code's and VASP's mean charges of an element differed by 0.01 e in the median, and by about 0.3 e at most, in perchlorates, where our DFT code's match a calculation with all the electrons."}, "notes": ["Sites are numbered by element in the order of the structure's list, and are given only where an element's atoms differ by 0.05 e or more.", "A Bader charge is not an oxidation state: in a salt it's usually smaller, and in an alloy it also counts how the atoms share the space.", "Our own script averages the atoms' charges, and gives any maximum of the density on a bond between two like atoms of a non-metal or metalloid to those atoms.", "The remaining notes are on the crystal's structure and ground state.", "r²SCAN can choose the wrong magnetic order, or give one to a crystal that really has none."], "caution": "The crystal's structure or ground state is in some doubt; see the notes after the results.", "structure": {"cell": {"a": 3.365, "b": 10.214, "c": 8.686, "beta": 102.14}, "sites": [["Mn", "4e", 0.2025, 0.1159, 0.4202], ["H", "4e", 0.1407, 0.6422, 0.8314], ["C", "4e", 0.3517, 0.082, 0.9451], ["C", "4e", 0.4439, 0.5491, 0.3935], ["O", "4e", 0.1691, 0.1794, 0.8774], ["O", "4e", 0.2198, 0.5971, 0.9316], ["O", "4e", 0.3791, 0.6092, 0.2641]], "relaxed_in": "r²SCAN", "starting_structure": "a measured one from the Crystallography Open Database"}, "values": {"mean_charges_e": {"Mn": 1.58, "H": 0.62, "C": 0.87, "O": -1.31}, "charges_of_unlike_sites_e": {"O1": -1.28, "O2": -1.35, "O3": -1.3}, "mean_basin_volumes_Å3": {"Mn": 10.4, "H": 2.0, "C": 7.0, "O": 15.5}}, "ground_state": {"method": "r²SCAN", "program": "our DFT code", "energy_above_hull_meV_per_atom": 245, "magnetic_order": "antiferromagnetic"}, "notes_on_the_results": {"notes": ["The remaining notes are on the crystal's structure and ground state.", "Without a U, the gap in r²SCAN of a compound with moments on an open d shell can be several times too narrow."]}, "run_times": {"this_property": ["Our DFT code, r²SCAN single point with Bader charges (56 atoms, 72 k-points, spin-polarised): 79 s on 16 vCPUs (AMD EPYC)."]}}